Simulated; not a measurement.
{"formula": "AgCuAl2Te4", "space_group": "I-42m", "property": "point defect", "of": {"defect": "Mg on Cu's site"}, "method": {"name": "r²SCAN+rVV10 supercell at one k-point, searched from several starting structures in PBEsol, corrected for its size, and set against HSE06's band edges", "program": "VASP 6.6.1, with our DFT code for the band edges and the permittivity, and pydefect 0.10.1 for the correction"}, "notes": ["Charges from +1 to −1 were calculated, in a supercell of 48 atoms whose images lie 11.4 Å apart. There, at one mean-value k-point, away from Γ, VASP relaxed nine defect structures with PBEsol, and then, with r²SCAN+rVV10, the best at each charge that the defect held. A relaxation stops, often at its first step in the second functional, once it is predicted to gain under 4 meV more in the first or 8 meV in the second, and that gain is counted. One that runs out of steps may have up to 50 meV left. The size correction (after Kumagai and Oba) uses a static permittivity of 9.5 to 10.0 by axis.", "Only the nearest neighbours are listed, so longer bonds may be left out.", "The remaining notes are on the crystal's structure and ground state.", "r²SCAN+rVV10 puts Cu's and Ag's filled d levels too high, so such a compound's gap is typically 0.6 to 1.1 eV too narrow, and can close.", "With spin–orbit coupling a gap in r²SCAN+rVV10 is usually too narrow, so it needn't be nearer the real one than the gap without."], "caution": "Some of these results are doubtful; see the notes after them.", "values": {"stable_charges": null, "transition_levels": null, "formation_energy_with_fermi_level_at_valence_band_top_eV": null, "formation_energy_with_fermi_level_in_mid_gap_eV": null}, "structure": {"cell": {"a": 6.072, "c": 12.382}, "sites": [["Ag", "2a", 0, 0, 0], ["Cu", "2b", 0, 0, 0.5], ["Al", "4d", 0, 0.5, 0.25], ["Te", "8i", 0.2368, 0.2368, 0.3747]], "relaxed_in": "r²SCAN+rVV10", "starting_structure": "a calculated one from the Alexandria database"}, "ground_state": {"method": "r²SCAN+rVV10", "program": "our DFT code", "energy_above_hull_meV_per_atom": 22, "magnetic_order": "none"}, "notes_on_the_results": {"notes": ["The band edges are HSE06's, by our DFT code, 1.5 eV apart. Aligned by the mean electrostatic potential, HSE06's valence-band top lies 0.41 eV below r²SCAN+rVV10's, and its conduction-band bottom 0.06 eV above r²SCAN+rVV10's, whose gap is 1.02 eV with the supercell's settings. These values leave out spin–orbit coupling, which narrows the ground state's gap by 0.17 eV. Unless it is said below, a deep level stays put while those edges move, so its depth changes by that edge's shift.", "The defect's levels aren't settled, since at a charge of −1 the whole cell rearranged. Started from the same rearrangement, the perfect supercell gains nothing that matters in PBEsol, so the rearrangement is the defect's own, and reaches too far for this cell.", "The study goes on without counting those runs of the defect, so none of the numbers below is settled. That leaves no calculated state at a charge of −1, though one there may be stable. It may lie far lower, so any formation energy below may be far too high, and any charge beyond those that were calculated is a guess. As the Fermi level rises through the gap, the defect's charge goes from +1 to 0. (+1/0) is shallow: no deeper state of its electron was found, and a hydrogen-like model with a calculated band mass of 0.17 free-electron masses binds it by roughly 0.024 eV.", "At a charge of +1, it has 4 Te at 2.73 Å, where Cu had 4 Te at 2.56 Å.", "Formation energy, not settled: 0.65 eV with the Fermi level in mid-gap (−0.10 eV at the valence-band top and 1.37 eV at the conduction-band bottom), under the conditions of growth that favour the defect most, with chemical potentials, counted from the elements at 0 K, of −1.65 eV for Mg and −0.01 eV for Cu, in equilibrium with solid CuAlTe₂ from the Materials Project, solid Cu₁₀Al₃ (structure by analogy), solid MgTe from the Materials Project and solid MgAl₂Te₄ (structure by analogy). Where the energy is below zero, the defect would form until it had moved the Fermi level. These energies put the crystal 22 meV per atom above its competing phases of other formulas, which is within the functional's error, so it is taken as level with them, which narrows the chemical potentials' range or fixes them.", "At a charge of −1 at least one starting structure didn't settle, or rearranged the whole cell, and is left out. At a charge of −1 the extra electrons spread widely from each of the search's usual starting structures that settled in PBEsol, whose conduction band lies too low. So three distorted starting structures were relaxed again at a k-point where that band lies 0.32 eV higher. The lowest structure that kept those electrons localised is the best at that charge back at the usual k-point, but its distortion reaches too far for this cell. A DX centre isn't ruled out.", "These further numbers aren't settled. A state at a charge of −1 isn't counted, since the whole cell rearranged. If it is counted, then by r²SCAN+rVV10's own states, at +1 and −1, the uncounted state at a charge of −1 misses being stable by 0.35 eV."], "on_the_method": {"known_error": "Twenty donors' levels were 0.15 eV from measured ones on average, but the seven deeper than 0.1 eV were 0.4 off and the worst 1.4; formation energies were 0.5 eV off for Schottky and Frenkel pairs, nearly all in halides, and a like calculation of neutral oxygen vacancies was 0.8 eV off."}}, "run_times": {"this_property": ["Our DFT code, r²SCAN single point, 2 runs (8 atoms): 7 s (36 k-points) and 14 s (200 k-points) on 4 vCPUs (AMD EPYC).", "Our DFT code, r²SCAN single point with band energies, 2 runs (8 atoms, 36 k-points): 10 s (bands at 14 k-points) and 15 s (bands at 49 k-points) on 4 vCPUs (AMD EPYC).", "Our DFT code, HSE06 single point with band energies (8 atoms, 75 k-points, bands at 3 k-points): 83 s on 16 vCPUs (AMD EPYC).", "Our DFT code, r²SCAN single point with band energies (8 atoms, 75 k-points, bands at 4 k-points): 8 s on 4 vCPUs (AMD EPYC).", "Our DFT code, r²SCAN DFPT Γ-point phonons, permittivity and Born charges with their ground state (8 atoms, 5×5×5 k-mesh, 9×9×9 k-mesh for the density and further k-points of its own for the field's response): 2.0 min on 16 vCPUs (AMD EPYC).", "pydefect, finite-size charge corrections, 10 runs: 2 to 3 s each on 4 vCPUs (AMD EPYC), summing to 23 s.", "Its runs, timed or not, include those on the perfect crystal, and any on an element, but not those behind its hull of competing phases."]}}